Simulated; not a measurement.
{"formula": "LaYCu2O4", "space_group": "P-3m1", "property": "Seebeck coefficient against doping and temperature", "of": {"carriers": "electrons"}, "method": {"name": "Boltzmann equation at a constant relaxation time, on r²SCAN's bands with spin–orbit coupling", "program": "The DFT code and BoltzTraP2 26.3.1", "known_error": "In our only tests with gaps over 1 eV in r²SCAN, on three oxides and TiCoSb, whose gaps reach 2.2 eV, it fell short of all 14 measured coefficients, typically by a third. Our checks add no k-points between the lines that a note describes, so a value can occasionally be off by several times what they show, above all where many bands cross near an edge, as in a supercell."}, "notes": ["Each mass is that of one parabolic band with as many electrons and the same conductivity or Seebeck coefficient.", "The values without an axis are for grains of all orientations side by side.", "While one sign of carrier conducts, the coefficient depends on how the relaxation time changes with energy, and not on its length. The second set of values has scattering in proportion to the density of states, which in doped crystals missed measurements by more, nearly always falling short, and sometimes had the wrong sign.", "The highest power factor is sought among the dopings of 10¹⁷ to 10²¹ per cm³ that give the coefficient the carriers' own sign, and leave the Fermi level within 0.5 eV of the gap.", "Doping only moves the Fermi level in the static crystal's bands, which is crude at 10²¹ per cm³. Phonon drag and polarons are left out, and whether the crystal can be so doped or so heated isn't calculated.", "The remaining notes are on the crystal's structure and ground state.", "r²SCAN binds monovalent Cu in oxides too weakly against divalent Cu and the metal, by about 0.1 eV for each Cu atom in our test against measurement. So it makes Cu₂O unstable against CuO and Cu, though the real one is stable.", "r²SCAN puts Cu's and Ag's filled d levels too high, so such a compound's gap is typically 0.8 to 1.5 eV too narrow, and can close."], "structure": {"cell": {"a": 3.696, "c": 11.311}, "sites": [["La", "1a", 0, 0, 0], ["Y", "1b", 0, 0, 0.5], ["Cu", "2d", "1/3", "2/3", 0.2571], ["O", "2d", "1/3", "2/3", 0.0979], ["O", "2d", "1/3", "2/3", 0.4162]], "relaxed_in": "r²SCAN", "starting_structure": "a calculated one from the Open Quantum Materials Database"}, "values": {"net_doping_per_cm3": [1e+18, 1e+19, 1e+20, 1e+21], "seebeck_coefficient_microvolt_per_K": {"300 K": [-602, -404, -214, -69], "600 K": [-692, -493, -298, -120], "900 K": [-738, -540, -342, -153]}, "seebeck_coefficient_with_scattering_by_density_of_states_microvolt_per_K": {"300 K": [-548, -351, -163, -29], "600 K": [-635, -437, -242, -74], "900 K": [-686, -488, -291, -109]}, "seebeck_coefficient_by_axis_microvolt_per_K": {"a": {"300 K": [-603, -406, -216, -71], "600 K": [-693, -495, -299, -120], "900 K": [-738, -540, -342, -152]}, "c": {"300 K": [-596, -398, -207, -60], "600 K": [-684, -486, -291, -120], "900 K": [-737, -539, -342, -158]}}, "conductivity_over_relaxation_time_1e18_per_ohm_m_s": {"300 K": [0.029, 0.29, 2.9, 23], "600 K": [0.025, 0.25, 2.4, 20], "900 K": [0.02, 0.2, 2.0, 17]}, "conductivity_over_relaxation_time_by_axis_1e18_per_ohm_m_s": {"a": {"300 K": [0.035, 0.35, 3.4, 28], "600 K": [0.03, 0.3, 2.9, 25], "900 K": [0.025, 0.25, 2.4, 21]}, "c": {"300 K": [0.019, 0.18, 1.8, 12], "600 K": [0.015, 0.15, 1.4, 11], "900 K": [0.012, 0.12, 1.2, 10]}}, "fermi_level_above_the_conduction_band_bottom_eV": {"300 K": [-0.12, -0.06, 0.01, 0.13], "600 K": [-0.29, -0.17, -0.05, 0.11], "900 K": [-0.5, -0.32, -0.13, 0.08]}, "conductivity_mass_in_electron_masses": {"300 K": [0.96, 0.96, 0.98, 1.2], "600 K": [1.1, 1.1, 1.2, 1.4], "900 K": [1.4, 1.4, 1.4, 1.6]}, "seebeck_mass_in_electron_masses": {"300 K": [2.3, 2.3, 2.3, 2.4], "600 K": [2.3, 2.3, 2.3, 2.2], "900 K": [2.2, 2.2, 2.2, 2.1]}, "highest_power_factor_over_relaxation_time_1e10_W_per_m_K2_s": {"300 K": 15, "600 K": 32, "900 K": 42}, "doping_at_that_power_factor_per_cm3": {"300 K": 3e+20, "600 K": 5e+20, "900 K": 7e+20}, "seebeck_coefficient_at_that_power_factor_microvolt_per_K": {"300 K": -141, "600 K": -166, "900 K": -177}, "gap_of_these_bands_eV": 2.83}, "ground_state": {"method": "r²SCAN", "program": "dft", "energy_above_hull_meV_per_atom": 55, "magnetic_order": "none"}, "notes_on_the_results": {"notes": ["The bands have a gap of 2.83 eV, against a gap of 2.87 eV without spin–orbit coupling. r²SCAN puts empty f bands too low and filled ones too high, so these results would be unreliable if the narrow f bands of La lay near a band edge, which this calculation doesn't tell.", "Within 0.3 eV of their bottom, the conduction bands have minima at M (3 valleys) and at Γ (one valley, 0.26 eV higher). Valleys with a barrier of under 15 meV between them count as one. Where two bands cross, the interpolation can make the crossing look like a valley.", "The sums count the calculated bands' states within 1.2 eV of the band edges, with BoltzTraP2's limit on the Fermi function's argument (fd._FD_XMAX) set to 60. For the second set, our script finds the mean squared velocity at each energy in bins of 0.005 meV, on up to eight randomly shifted k-meshes.", "BoltzTraP2 interpolated the bands from 376 k-points that symmetry leaves distinct, and misses further points near the edges by about 1 meV. The crystal's lattice planes lie up to 11.3 Å apart, so each k-point near a band edge was put on a line of 16 across the zone, at right angles to those planes. As a check, the sums were repeated with lines of half as many, and with a Fourier series that is smoother from one line to the next, each time with other random shifts. That changes the given tables of Seebeck coefficients and conductivities by 1% or less, with a coefficient's size taken as at least 86 μV/K and at most 500."]}, "run_times": {"this_property": ["r²SCAN+SOC single point with band energies, 2 runs (8 atoms, 72 k-points): 9 s (bands at 50 k-points) and 11 s (bands at 105 k-points) on 16 vCPUs (AMD EPYC).", "r²SCAN+SOC single point with band energies, 2 runs (8 atoms, 72 k-points): 56 s (bands at 132 k-points) and 70 s (bands at 131 k-points) on 4 vCPUs (Intel Xeon).", "BoltzTraP2, band interpolation and Boltzmann transport, 3 runs (8 atoms, 11 bands): from 23 s (192 irreducible k-points) to 32 s (376 irreducible k-points) on 4 vCPUs (AMD EPYC), summing to 86 s.", "BoltzTraP2, band interpolation and search for valleys (8 atoms, 11 bands, 119 irreducible k-points): 2 s on 4 vCPUs (Intel Xeon).", "Together these used 20 vCPU-minutes."]}}